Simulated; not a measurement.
{"formula": "Ta2Ni21B6", "space_group": "Fm-3m", "property": "phonon spectrum", "method": {"name": "harmonic phonons by finite displacements in r²SCAN", "program": "The DFT code for the forces and phonopy 4.13 for the interpolation, with our own scripts for the force constants and sums", "known_error": "In our tests on crystals that r²SCAN makes metals without moments, the entropy at 298 K was typically 2% from the measured one and at worst 13% too low (13 crystals), the highest optical frequency at Γ, without any longitudinal shift, typically 4% and at worst 14% (14), and the zone's boundary wasn't tested."}, "notes": ["The force constants are from frozen waves at 3 distinct wavevectors, on a superlattice that is at least 14 Å across.", "The electrons are smeared by 0.15 eV, which weakens any anomaly that comes from the Fermi surface.", "The sums over the modes are given whether or not the crystal survives to each temperature, and leave out anharmonicity, thermal expansion and the electrons' part.", "The k-points can move a metal's low modes far: in our tests a denser mesh raised one by half in one metal, and made a large imaginary one real in another.", "An instability that the Fermi surface causes between the calculated wavevectors could be missed, as could a weak one to a uniform strain.", "The Debye temperature is that of a Debye spectrum with the same mean frequency, and can lie far from the usual one, which rests on the sound waves.", "The dispersion's lines are in the reciprocal axes of the conventional cell, and run from Γ up to the wave that doubles the primitive cell. A point with * is interpolated, which is least sure for the lowest branches, and can make a real mode imaginary.", "The values leave out spin–orbit coupling."], "values": {"has_imaginary_modes": false, "highest_frequency_cm-1": 583, "optical_frequencies_at_gamma_cm-1": [93, 93, 93, 122, 122, 122, 123, 123, 123, 140, 140, 144, 144, 144, 160, 160, 160, 182, 184, 184, 184, 185, 185, 185, 188, 190, 190, 196, 196, 196, 200, 200, 200, 208, 208, 212, 212, 212, 218, 218, 218, 248, 248, 248, 250, 271, 271, 271, 276, 276, 276, 280, 280, 280, 282, 287, 287, 293, 293, 293, 296, 296, 296, 310, 315, 315, 463, 463, 467, 467, 467, 503, 531, 531, 531, 558, 558, 558, 570, 570, 570, 580, 580, 580], "frequencies_at_zone_boundary_cm-1": {"L": [77, 77, 78, 78, 91, 105, 105, 109, 125, 127, 127, 143, 143, 147, 147, 147, 154, 160, 160, 170, 170, 170, 182, 183, 183, 190, 190, 192, 192, 192, 193, 196, 196, 203, 204, 212, 212, 212, 214, 219, 219, 221, 221, 225, 225, 226, 234, 234, 253, 263, 263, 266, 266, 276, 277, 277, 281, 288, 294, 294, 296, 297, 297, 297, 306, 306, 310, 310, 311, 464, 464, 467, 467, 478, 495, 539, 541, 541, 550, 556, 556, 562, 562, 565, 575, 575, 583], "X": [80, 80, 84, 96, 96, 110, 110, 114, 116, 128, 128, 130, 130, 143, 146, 155, 155, 157, 161, 175, 179, 182, 182, 185, 186, 186, 187, 189, 192, 192, 195, 196, 202, 202, 207, 207, 208, 212, 213, 216, 216, 220, 220, 224, 233, 237, 241, 241, 241, 252, 256, 256, 268, 269, 269, 277, 283, 283, 291, 291, 297, 298, 301, 302, 303, 307, 307, 309, 323, 459, 469, 470, 470, 472, 497, 532, 546, 546, 553, 558, 558, 562, 562, 562, 575, 575, 578]}, "dispersion_cm-1": {"(ζ, 0, 0)": {"ζ = 0": [0, 0, 0, 93, 93, 93, 122, 122, 122, 123, 123, 123, 140, 140, 144, 144, 144, 160, 160, 160, 182, 184, 184, 184, 185, 185, 185, 188, 190, 190, 196, 196, 196, 200, 200, 200, 208, 208, 212, 212, 212, 218, 218, 218, 248, 248, 248, 250, 271, 271, 271, 275, 275, 275, 280, 280, 280, 282, 287, 287, 293, 293, 293, 296, 296, 296, 310, 315, 315, 463, 463, 467, 467, 467, 503, 531, 531, 531, 558, 558, 558, 570, 570, 570, 580, 580, 580], "ζ = 1/2*": [50, 50, 88, 92, 95, 95, 114, 114, 120, 127, 127, 129, 140, 143, 148, 148, 150, 150, 160, 161, 172, 176, 179, 179, 185, 185, 188, 189, 189, 196, 198, 199, 199, 202, 207, 208, 208, 211, 211, 217, 221, 222, 225, 225, 230, 237, 237, 237, 259, 265, 266, 266, 271, 271, 273, 282, 282, 285, 291, 291, 291, 297, 297, 300, 303, 303, 304, 311, 319, 461, 466, 469, 469, 470, 500, 531, 538, 538, 555, 558, 558, 565, 565, 566, 579, 579, 579], "ζ = 1": [80, 80, 84, 96, 96, 110, 110, 114, 116, 128, 128, 130, 130, 143, 146, 155, 155, 157, 161, 175, 179, 182, 182, 185, 186, 186, 187, 189, 192, 192, 195, 196, 202, 202, 207, 207, 208, 212, 213, 216, 216, 220, 220, 224, 233, 237, 241, 241, 241, 252, 256, 256, 268, 269, 269, 277, 283, 283, 291, 291, 297, 298, 301, 302, 303, 307, 307, 309, 323, 459, 469, 470, 470, 472, 497, 532, 546, 546, 553, 558, 558, 562, 562, 562, 575, 575, 578]}, "(ζ, ζ, 0)": {"ζ = 0": [0, 0, 0, 93, 93, 93, 122, 122, 122, 123, 123, 123, 140, 140, 144, 144, 144, 160, 160, 160, 182, 184, 184, 184, 185, 185, 185, 188, 190, 190, 196, 196, 196, 200, 200, 200, 208, 208, 212, 212, 212, 218, 218, 218, 248, 248, 248, 250, 271, 271, 271, 275, 275, 275, 280, 280, 280, 282, 287, 287, 293, 293, 293, 296, 296, 296, 310, 315, 315, 463, 463, 467, 467, 467, 503, 531, 531, 531, 558, 558, 558, 570, 570, 570, 580, 580, 580], "ζ = 1/2*": [67, 67, 88, 88, 95, 108, 109, 110, 125, 126, 126, 136, 139, 143, 145, 148, 153, 159, 159, 170, 174, 175, 176, 179, 181, 188, 189, 191, 191, 192, 200, 201, 202, 203, 207, 208, 210, 214, 215, 216, 217, 221, 225, 225, 228, 229, 232, 235, 253, 263, 263, 263, 265, 270, 278, 281, 281, 282, 292, 294, 296, 296, 300, 300, 303, 303, 310, 310, 315, 462, 463, 468, 470, 475, 497, 538, 539, 541, 553, 558, 559, 561, 562, 564, 575, 579, 580], "ζ = 1": [80, 80, 84, 96, 96, 110, 110, 114, 116, 128, 128, 130, 130, 143, 146, 155, 155, 157, 161, 175, 179, 182, 182, 185, 186, 186, 187, 189, 192, 192, 195, 196, 202, 202, 207, 207, 208, 212, 213, 216, 216, 220, 220, 224, 233, 237, 241, 241, 241, 252, 256, 256, 268, 269, 269, 277, 283, 283, 291, 291, 297, 298, 301, 302, 303, 307, 307, 309, 323, 459, 469, 470, 470, 472, 497, 532, 546, 546, 553, 558, 558, 562, 562, 562, 575, 575, 578]}, "(ζ, ζ, ζ)": {"ζ = 0": [0, 0, 0, 93, 93, 93, 122, 122, 122, 123, 123, 123, 140, 140, 144, 144, 144, 160, 160, 160, 182, 184, 184, 184, 185, 185, 185, 188, 190, 190, 196, 196, 196, 200, 200, 200, 208, 208, 212, 212, 212, 218, 218, 218, 248, 248, 248, 250, 271, 271, 271, 275, 275, 275, 280, 280, 280, 282, 287, 287, 293, 293, 293, 296, 296, 296, 310, 315, 315, 463, 463, 467, 467, 467, 503, 531, 531, 531, 558, 558, 558, 570, 570, 570, 580, 580, 580], "ζ = 1/4*": [43, 43, 82, 92, 92, 93, 114, 114, 124, 125, 126, 126, 141, 141, 148, 148, 153, 158, 158, 159, 176, 176, 176, 181, 181, 188, 188, 190, 191, 191, 196, 196, 201, 202, 209, 209, 210, 213, 213, 216, 217, 217, 221, 221, 229, 239, 242, 242, 261, 268, 268, 270, 270, 278, 278, 278, 279, 288, 291, 291, 292, 295, 295, 300, 301, 301, 309, 313, 313, 463, 463, 467, 467, 472, 500, 534, 535, 535, 555, 558, 558, 565, 565, 567, 578, 578, 582], "ζ = 1/2": [77, 77, 78, 78, 91, 105, 105, 109, 125, 127, 127, 143, 143, 147, 147, 147, 154, 160, 160, 170, 170, 170, 182, 183, 183, 190, 190, 192, 192, 192, 193, 196, 196, 203, 204, 212, 212, 212, 214, 219, 219, 221, 221, 225, 225, 226, 234, 234, 253, 263, 263, 266, 266, 276, 277, 277, 281, 288, 294, 294, 296, 297, 297, 297, 306, 306, 310, 310, 311, 464, 464, 467, 467, 478, 495, 539, 541, 541, 550, 556, 556, 562, 562, 565, 575, 575, 583]}}, "density_of_states": {"bin_width_cm-1": 40, "percent_of_modes": [0, 2, 7, 11, 16, 18, 10, 15, 0, 0, 0, 6, 1, 7, 7]}, "mean_frequency_cm-1": 273, "mean_frequency_by_element_cm-1": {"Ta": 120, "Ni": 220, "B": 508}, "debye_temperature_of_the_mean_frequency_K": 524, "widest_gap_cm-1": 136, "branch_groups": [{"branches": 69, "range_cm-1": [0, 323], "kinetic_energy_percent": {"Ni": 89}}, {"branches": 5, "range_cm-1": [459, 478], "kinetic_energy_percent": {"B": 88, "Ni": 12}}, {"branches": 1, "range_cm-1": [495, 503], "kinetic_energy_percent": {"B": 94}}, {"branches": 12, "range_cm-1": [531, 583], "kinetic_energy_percent": {"B": 94}}], "zero_point_energy_meV_per_atom": 50.8, "vibrational_free_energy_meV_per_atom": {"50 K": 51, "100 K": 49, "200 K": 38, "298 K": 17, "600 K": -84, "1000 K": -275}, "vibrational_entropy_J_per_K_mol_atoms": {"50 K": 1.2, "100 K": 5.7, "200 K": 15.7, "298 K": 23.6, "600 K": 39.5, "1000 K": 51.9}, "isochoric_heat_capacity_J_per_K_mol_atoms": {"50 K": 3.3, "100 K": 10.4, "200 K": 18.1, "298 K": 21.2, "600 K": 23.9, "1000 K": 24.5}, "isochoric_specific_heat_at_298_K_J_per_g_K": 0.37, "mean_on_site_force_constant_N_per_m": {"Ta": 185, "Ni": 188, "B": 170}, "rms_displacement_along_one_axis_at_298_K_Å": {"Ta": 0.065, "Ni": 0.065, "B": 0.072}, "rms_displacement_along_one_axis_at_0_K_Å": {"Ta": 0.03, "Ni": 0.039, "B": 0.058}}, "structure": {"cell": {"a": 10.424}, "sites": [["Ta", "8c", 0.25, 0.25, 0.25], ["Ni", "4a", 0, 0, 0], ["Ni", "32f", 0.3841, 0.3841, 0.3841], ["Ni", "48h", 0, 0.1703, 0.1703], ["B", "24e", 0.2679, 0, 0]], "relaxed_in": "r²SCAN", "starting_structure": "a calculated one from the Materials Project"}, "ground_state": {"method": "r²SCAN", "program": "dft", "energy_above_hull_meV_per_atom": 0, "magnetic_order": "none"}, "notes_on_the_results": {"notes": ["The zone's boundary is listed only where a wave doubles the cell. The softest mode there has 53% of its kinetic energy on Ni and 44% on Ta, and moves the atoms mostly across the wavevector. Ta moves furthest."]}, "run_times": {"this_property": ["r²SCAN single point, 26 runs: from 21 s (29 atoms, 8×8×8 k-mesh) to 9.7 min (58 atoms, 256 k-points) on 16 vCPUs, summing to 2.8 h.", "phonopy, phonon spectrum and thermal properties from given force constants (29 atoms): 2 s on 4 vCPUs (AMD EPYC).", "phonopy, phonon density of states from given force constants (29 atoms): 2 s on 4 vCPUs (AMD EPYC).", "phonopy, phonon dispersion from given force constants (29 atoms): 2 s on 4 vCPUs (AMD EPYC).", "Together these used 44 vCPU-hours."]}}